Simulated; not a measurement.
{"formula": "MnPtSn", "space_group": "F-43m", "property": "surface energy and work function", "of": {"face": "(1 1 0)", "termination": "MnPtSn, with MnPtSn at 2.19 Å beneath it as cut"}, "method": {"name": "r²SCAN on a slab", "program": "dft", "known_error": "In our r²SCAN tests on four faces of Fe and Ni, work functions were 0.25 to 1.0 eV too low, and Fe's mean surface energy matched measurement; other magnets' are untested."}, "notes": ["The slab was started in the crystal's magnetic order, and no other was tried at the face.", "The surface stress is rough: in our test on one face of a metal, it went from 0.8 to 1.9 N/m with the mesh and the thickness.", "The moments are sizes, for each element's outermost atoms, however deep those lie. Each is within a sphere whose radius is about 0.4 of its atom's shortest bond, so a change in that bond at the face changes the value by that alone.", "The cut breaks 14.7 Mn–Sn (3.10 Å), 7.3 Mn–Pt (2.69 Å) and 7.3 Pt–Sn (2.69 Å) bonds per nm², for the two new faces together.", "The slab is bare and stoichiometric. A learned potential (PET-OMat) chose its cut and starting positions, from which r²SCAN relaxed it. A reconstruction may have been missed, and no other thickness was tried.", "The values leave out spin–orbit coupling.", "The remaining notes are on the crystal's structure and ground state.", "r²SCAN can give a metal moments that are too large, or that the real one lacks, and can choose the wrong order.", "r²SCAN's large moments on Mn made several metals' volumes over 5% too large in our tests."], "caution": "The crystal's structure or ground state is in some doubt; see the notes after the results.", "values": {"surface_energy_J_per_m2": 1.18, "work_function_eV": 4.37, "tensile_surface_stress_averaged_over_directions_N_per_m": 0.3, "outer_atoms_move_out_from_slab_middle_A": {"Mn": -0.14, "Pt": -0.12, "Sn": 0.07}, "moment_within_spheres_of_topmost_atoms_μB": {"Mn": 4.22}, "their_moment_within_spheres_in_the_crystal_μB": {"Mn": 4.08}}, "structure": {"cell": {"a": 6.206}, "sites": [["Mn", "4a", 0, 0, 0], ["Pt", "4c", 0.25, 0.25, 0.25], ["Sn", "4b", 0.5, 0.5, 0.5]], "relaxed_in": "r²SCAN", "starting_structure": "a measured one from the Crystallography Open Database", "slab": {"atoms": 15, "thickness_A": 11.0, "surface_cell": {"a": 4.39, "b": 6.21, "gamma": 90.0}}}, "ground_state": {"method": "r²SCAN", "program": "dft", "energy_above_hull_meV_per_atom": 0, "magnetic_order": "ferromagnetic"}, "notes_on_the_results": {"notes": ["The remaining notes are on the crystal's structure and ground state.", "Learned potentials relaxed some other structures of this formula and put them higher, and DFT didn't calculate them, so one may still be lower."]}, "run_times": {"this_property": ["The learned potential PET-OMat, first guess at the structure, which DFT may not use (3 atoms): 10 s on 4 vCPUs (AMD EPYC).", "The learned potential PET-OMat, screening and relaxations of candidate slabs, 3 runs (at most 96 atoms): from 25 s (1 face) to 2.0 min (7 faces) on 16 vCPUs (AMD EPYC), summing to 3.0 min.", "r²SCAN relaxation in a fixed cell, 4 runs (spin-polarised, cell with vacuum): from 25 s (12 atoms, 81 k-points, 4 steps) to 58 s (24 atoms, 36 k-points, 5 steps) on 16 vCPUs (AMD EPYC), summing to 2.6 min.", "r²SCAN single point, 5 runs (spin-polarised): from 26 s (12 atoms, 169 k-points, cell with vacuum) to 64 s (15 atoms, 117 k-points, cell with vacuum) on 16 vCPUs (AMD EPYC), summing to 3.6 min.", "r²SCAN single point, 3 runs (3 atoms, spin-polarised): from 96 s (3,211 k-points) to 2.9 min (3,510 k-points) on 4 vCPUs (AMD EPYC), summing to 6.2 min.", "Together these used 2.8 vCPU-hours.", "These runs were for 4 cuts of its faces together."]}}